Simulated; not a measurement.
{"property": "capture of carriers at a defect's level", "host": "α-quartz SiO₂", "formula": "SiO2", "space_group": "P3_221", "defect": "Mg on a site of Si next to Mg on a site of Si", "symbol": "Mg_Si–Mg_Si", "level": "(-1/-2)", "method": "Every value is calculated by DFT, and not measured, in our plane-wave PAW DFT code. Each is under its method's name: the screened hybrid HSE06; DD-r²SCAN, which is r²SCAN with a share of 1/ε∞ = 0.417 of unscreened exact exchange; the middle-range hybrid HISS; or plain r²SCAN, whose gap is too narrow. The cell has 144 sites, on r²SCAN's lattice, with one mean-value k-point and smooth cutoffs centred on 510 eV (HSE06 and HISS) and 540 eV (DD-r²SCAN and r²SCAN). Each charge's start came from a search of many sites, shapes and spins in r²SCAN and HSE06, on an earlier build. HSE06 relaxed those starts. To find two states that a downhill path joins, one charge's structure is then given the other charge and relaxed. Each method relaxed both states at those spins, and followed each along the line through the minima, with closed shells kept unpolarised. Lower electronic states were searched for at both minima's structures, and not at the other points. The points take a looser SCF tolerance than the default, which moved a test's energy by under 0.2 meV. Where the carrier leaves its orbital on the defect, the difference of the two curves is extended as a straight line. Levels have Kumagai and Oba's correction (Phys. Rev. B 89, 195205), and count from that method's own band edges. The ions beyond the cell are added, as a second vibration that a point charge displaces, to the relaxation energies, Huang–Rhys factors, light, barriers and cross-sections. Cross-sections follow Alkauskas, Yan and Van de Walle (Phys. Rev. B 90, 075202), on each method's anharmonic curves. All take HSE06's electron–phonon coupling with the bands within 26 meV of the edge, uncorrected for the cell's charge, and a point charge's Sommerfeld factor at HSE06's harmonic mean mass. That analysis is by our own code. There is no spin–orbit coupling, dispersion term, vibrational entropy or narrowing of the gap by vibrations.", "lab_check": {"result": "This kind missed most of the marks that were set before it was compared with measurements. Only its levels passed. The figures are HSE06's, mostly for Si, Ge and GaN, and no gate oxide or silicon nitride was checked.", "levels": "Passed in HSE06 and DD-r²SCAN, and missed in the other two. 55 of 57 were found, and missed by 0.13 eV on average (10% of the gap), and by up to 0.67. DD-r²SCAN's missed by 0.13, HISS's by 0.18 and r²SCAN's by 0.28. Differences within a host missed by 0.14 eV, which is 90% of their mean size, though those over 0.2 eV had the right sign in 93% of pairs. The only three in oxides (Ga₂O₃ and ZnO) were all about 0.4 eV too shallow (34 to 71% of their depth). HSE06's gaps of GaN and AlN are 8% too narrow, and the other hybrids' 5 to 16% too wide. Oxides' gaps may be further off.", "relaxation_energies": "Missed. 20 were too large by 0.17 eV on average (53% of the measured mean), as an offset and not a factor, and the other hybrids' were larger still. In GaN about 0.07 eV of that comes from how the measured ones are defined. Changes within a host were good to 28%, and those over 0.1 eV had the right sign in 96% of pairs. Ten phonon energies were 37% too low, largely as they leave out the ions beyond the cell.", "light": "Missed. All 16 energies were too low, by 0.45 eV on average (17%; DD-r²SCAN's missed by 12% and HISS's by 11%) and by up to 1.3 in ZnO, though changes over 0.2 eV within a host all had the right sign. Ten widths in GaN were within 11% on average, but their order was unreliable.", "cross_sections": "Missed badly. 30 of 44 got a value. The 16 that release under three times their relaxation energy were off by a median factor of 10, and by up to 10⁵. The other 14 were off by a median factor of about 6,000, and by up to 10¹⁰ or more, nearly all too low, as were all 7 at attractive centres.", "barriers": "Missed. The cross-sections' own had a value for only 11, which missed by 0.02 eV on average, or as much as their size. Of the 16 classical barriers on the curves, 8 were under 0.1 eV, and the rest were 0.12 to 2.3 eV. So a high barrier or a small cross-section here doesn't show that the real capture is slow."}, "known_error": "A random sample, of 69 levels of 25 defects, was repeated in HSE06 in a cell about twice as large, at one k-point. In gaps over 2 eV the levels moved by 0.3% of the gap on average, the relaxation energies by 1.5% of their mean and the barriers by 5% of theirs. In narrower gaps those were 1.3%, 7% and 27%, the last mostly in a few cases. Cross-sections typically moved under twofold, but at worst by over 10⁵ (in Ge). By the later, fuller set of those repeats, about one in nine distances between the minima, and one in seven Huang–Rhys factors, moved by 10% or more. Searching 26 crossings in all coordinates changed their barriers by about 20% of their mean, and lowered 5 by over 0.1 eV. In a small cell, VASP's HSE06 repeated 172 sums of the two relaxation energies to 0.3% of their mean in the wider gaps, and to 0.5% in the narrower. In one more it ended in another electronic state, and was 55% higher. A barrier that rests on an extended curve is rough. Searching 61 defects again, with three times the random moves, found a lower state at 7 of their 183 stable charges (4%).", "definitions": "Q is the mass-weighted distance along the straight line from the higher charge's minimum (x = 0) to the lower's (x = 1). A charge's relaxation energy is its energy at the other's structure above its own minimum. Its phonon energy is from the cell's curvature along Q about that minimum, and its Huang–Rhys factor counts the phonons in its relaxation. A barrier on the curves is the least classical energy at which the two states meet, with the carrier at its band's edge. Tunnelling or a crossing off the line can make a real activation energy far lower, and a repulsive centre's field adds to it. Marcus's is (released − λ)²/4λ, for the mean relaxation energy λ, where the two are within twofold. A capture is inverted if it releases more than the final charge's relaxation energy. Light's energies are vertical ones, between the level and that band's edge. They're given where they lie in the gap and both charges keep the carrier on the defect, and don't show that it glows. A width is at half height, for a Gaussian. It takes one vibration along the line for all those in the cell, and so is narrower than they would give wherever soft and stiff ones both take part. A cross-section is for direct capture by many phonons alone, into one final structure, and is the coefficient over √(3kT/m), with the density-of-states mass. It leaves out capture through excited or hydrogen-like states, other vibrations, Auger capture and light, so a real one can be far larger. The carrier is taken to be in its band, though many oxides trap holes by themselves. A host's atom between the sites, with an empty site beside it, has sometimes just swung aside by about 1 Å, with its bonds whole. A small v is a vacancy.", "notes_with_values_in_HSE06_unless_they_name_another_method": ["Some of these results are doubtful; see the notes after them."], "band_gap_eV": {"HSE06": 7.82, "DD-r²SCAN": 10.58, "HISS": 8.97, "r²SCAN": 6.61}, "level_above_valence_band_eV": {"HSE06": 4.02, "DD-r²SCAN": 5.77, "HISS": 4.67, "r²SCAN": 3.1}, "distance_between_the_minima_u½Å": {"HSE06": 9.61, "DD-r²SCAN": 10.67, "HISS": 9.59, "r²SCAN": 9.73}, "longest_move_of_an_atom_Å": {"HSE06": 1.29, "DD-r²SCAN": 1.25, "HISS": 1.27, "r²SCAN": 1.3}, "part_of_each_relaxation_energy_from_ions_beyond_the_cell_eV": 0.33, "states": [{"charge": -1, "net_spin_μB": 1, "structure_in_HSE06": "One O lies between the sites, with 1 O at 1.31 Å and 1 Mg at 2.13 Å. One Mg lies between the sites, with 5 O at 1.81 to 2.45 Å. One Mg lies between the sites, with 4 O at 1.89 to 2.13 Å. A 4-fold site of Si is empty, 1.49 Å from the O, 4.16 Å from the Mg and 1.34 Å from the Mg. A 4-fold site of Si is empty, 2.62 Å from the O, 1.13 Å from the Mg and 2.25 Å from the Mg. A 2-fold site of O is empty, 1.16 Å from the O, 2.73 Å from the Mg and 1.37 Å from the Mg.", "relaxation_energy_eV": {"HSE06": 2.0, "DD-r²SCAN": 2.93, "HISS": 2.38, "r²SCAN": 1.45}, "phonon_energy_meV": {"HSE06": 21, "DD-r²SCAN": 25, "HISS": 21, "r²SCAN": 22}, "Huang_Rhys_factor": {"HSE06": 81.0, "DD-r²SCAN": 110.0, "HISS": 100.0, "r²SCAN": 54.0}}, {"charge": -2, "net_spin_μB": 0, "structure_in_HSE06": "One Mg lies 0.41 Å from a 4-fold site of Si, with 4 O at 1.84 to 2.03 Å. One Mg lies between the sites, with 5 O at 1.85 to 2.35 Å. A 4-fold site of Si is empty, 3.10 Å from the Mg and 1.06 Å from the Mg. Those two atoms are 2.73 Å apart. Of the host's other atoms, these have drawn together: O–O from 2.62 to 1.46 Å.", "relaxation_energy_eV": {"HSE06": 2.4, "DD-r²SCAN": 2.53, "HISS": 2.51, "r²SCAN": 2.3}, "phonon_energy_meV": {"HSE06": 38, "DD-r²SCAN": 32, "HISS": 39, "r²SCAN": 38}, "Huang_Rhys_factor": {"HSE06": 57.0, "DD-r²SCAN": 72.0, "HISS": 59.0, "r²SCAN": 55.0}}], "electron_capture": {"reaction": "Mg_Si–Mg_Si(-1) + e⁻ → Mg_Si–Mg_Si(-2)", "centre": "repulsive", "energy_released_eV": {"HSE06": 3.8, "DD-r²SCAN": 4.82, "HISS": 4.31, "r²SCAN": 3.5}, "Marcus's_barrier_eV": {"HSE06": 0.29, "DD-r²SCAN": 0.4, "HISS": 0.35, "r²SCAN": 0.35}, "emitted_light_eV": {"HSE06": 1.4, "DD-r²SCAN": 2.28, "HISS": 1.79, "r²SCAN": 1.2}, "its_width_at_0_K_eV": {"HSE06": 0.5, "DD-r²SCAN": 0.52, "HISS": 0.51, "r²SCAN": 0.5}, "absorbed_light_that_frees_the_carrier_eV": {"HSE06": 5.8, "DD-r²SCAN": 7.74, "HISS": 6.69, "r²SCAN": 4.95}, "doubts_on_the_cross_section": "In HSE06 and r²SCAN the curves cross close to the minimum at which the coupling was taken, where a coupling that is linear in the move vanishes, so the cross-section may be off tenfold or more, mostly by being too small. With the coupling at Mg_Si–Mg_Si(-2) instead, HSE06 gives 6.2e-23 cm², though that coupling may be another orbital's. A point charge overstates the repulsion of so heavy or weakly screened a carrier.", "direct_multiphonon_cross_section_at_300_K_cm²": {"HSE06": "under 1e-24", "HISS": "under 1e-24", "r²SCAN": "under 1e-24"}, "in_HSE06": {"coupling_eV_per_u½Å": 0.0094, "coupling_taken_at": "Mg_Si–Mg_Si(-1)", "Sommerfeld_factor_at_300_K": 3.5e-05}}, "hole_capture": {"reaction": "Mg_Si–Mg_Si(-2) + h⁺ → Mg_Si–Mg_Si(-1)", "centre": "attractive", "energy_released_eV": {"HSE06": 4.02, "DD-r²SCAN": 5.77, "HISS": 4.67, "r²SCAN": 3.1}, "barrier_rests_on_an_extended_curve_in": "HSE06 and HISS", "barrier_on_the_curves_eV": {"HSE06": "1.3 to 2.3, by where the extension begins", "DD-r²SCAN": "not found, as too few points count", "r²SCAN": "not found, as the level stops moving"}, "Marcus's_barrier_eV": {"HSE06": 0.38, "DD-r²SCAN": 0.84, "HISS": 0.5, "r²SCAN": 0.2}, "emitted_light_eV": {"HSE06": 2.02, "DD-r²SCAN": 2.84, "HISS": 2.28, "r²SCAN": 1.66}, "its_width_at_0_K_eV": {"HISS": 0.56, "r²SCAN": 0.49}, "absorbed_light_that_frees_the_carrier_eV": {"HSE06": 6.42, "DD-r²SCAN": 8.3, "HISS": 7.18, "r²SCAN": 5.41}, "doubts_on_the_cross_section": "The coupling along the line is very weak, as it is where symmetry forbids it, so other vibrations, or a band just past the edge, may carry the capture. In HISS the curves cross close to the minimum at which the coupling was taken, where a coupling that is linear in the move vanishes, so the cross-section may be off tenfold or more, mostly by being too small. The coupling was taken at a minimum beyond the stretch over which the curves follow one orbital, so it may be another orbital's. An attractive centre often captures much faster through its hydrogen-like states.", "direct_multiphonon_cross_section_at_300_K_cm²": {"HISS": 1.2e-24}, "in_HSE06": {"coupling_eV_per_u½Å": 0.003, "coupling_taken_at": "Mg_Si–Mg_Si(-2)", "Sommerfeld_factor_at_300_K": 130.0}}, "agreement_between_methods": {"the_level_lies": {"in the gap's upper half": "HSE06, DD-r²SCAN and HISS", "in the gap's lower half": "r²SCAN"}, "the_electron's_capture_is": {"inverted": "HSE06, DD-r²SCAN, HISS and r²SCAN"}, "the_hole's_capture_is": {"inverted": "HSE06, DD-r²SCAN, HISS and r²SCAN"}, "range_of_λ_among_the_hybrids_as_percent_of_its_mean": 22}, "atoms_in_HSE06": {"orbital_that_takes_the_carrier": "By Löwdin's projections at x = 0.5 and one k-point, which can make like atoms differ, it has 62% on O1 (mostly p) and 31% on O2 (mostly p), and 0% on the half of the atoms that is furthest from the defect.", "bonds_and_near_distances_that_change_most_Å_from_-1_to_-2": ["O1–Mg1 3.724 → 2.033", "O9–Mg1 2.445 → 3.631", "O8–Mg1 2.298 → 3.295", "O2–Mg2 2.767 → 2.347", "O3–Mg2 2.041 → 2.227", "O2–O1 1.310 → 1.455"], "columns": "atom | place at x = 0, in Å from the defect's middle | move to x = 1, in Å | moments at x = 0 and 1, in μB | Bader charges likewise", "nearest_atoms": ["O1 | 1.49 0.14 -0.34 | -0.48 0.41 0.00 | 0.62 0.00 | -0.25 -0.77", "Mg1 | -2.15 -0.03 -1.14 | 1.27 0.22 0.14 | 0.00 0.00 | 1.75 1.74", "Mg2 | 0.04 -0.04 1.22 | 0.32 -0.08 0.20 | 0.01 0.00 | 1.77 1.76", "O2 | 2.61 -0.25 0.20 | -0.53 -0.16 -0.35 | 0.33 0.00 | -0.62 -0.94", "O3 | -1.93 -0.29 0.78 | 0.18 0.03 -0.06 | 0.00 0.00 | -1.68 -1.68", "O4 | -1.07 -1.21 -2.00 | -0.02 0.02 -0.21 | 0.00 0.00 | -1.67 -1.66", "O5 | 0.59 -1.82 1.59 | 0.08 -0.14 0.11 | 0.00 0.00 | -1.65 -1.65", "O6 | 1.05 1.12 2.32 | 0.18 -0.14 0.31 | 0.01 0.00 | -1.65 -1.66", "O7 | -1.58 1.78 -1.30 | 0.04 0.12 -0.05 | 0.00 0.00 | -1.65 -1.66", "O8 | -3.30 0.81 -2.94 | -0.12 0.07 -0.05 | 0.00 0.00 | -1.70 -1.68", "O9 | -4.35 0.07 -0.08 | -0.03 0.07 0.04 | 0.00 0.00 | -1.69 -1.68"]}, "curves_in_HSE06": {"columns": "x | Q in u½Å | the cell's energy in eV above its own minimum, of Mg_Si–Mg_Si(-1) | of Mg_Si–Mg_Si(-2). Brackets mark a point that the curve leaves out, as one charge's electrons are changing their state there or before it, and a dash one that wasn't obtained.", "points": ["-0.60 | -5.77 | 2.633 | 5.426", "-0.46 | -4.40 | 1.423 | 4.112", "-0.31 | -3.02 | 0.625 | 3.172", "-0.18 | -1.70 | 0.184 | 2.553", "0.00 | 0.00 | 0.000 | 2.066", "0.10 | 0.96 | 0.047 | 1.898", "0.20 | 1.92 | 0.168 | 1.767", "0.30 | 2.88 | 0.332 | 1.637", "0.40 | 3.84 | 0.511 | 1.477", "0.50 | 4.80 | 0.685 | 1.265", "0.60 | 5.76 | 0.849 | 0.995", "0.70 | 6.73 | 1.012 | 0.684", "0.80 | 7.69 | 1.197 | 0.370", "0.90 | 8.65 | 1.417 | 0.112", "1.00 | 9.61 | (1.672) | 0.000", "1.12 | 10.73 | (2.084) | 0.243", "1.18 | 11.32 | – | 0.641", "1.25 | 11.98 | – | 1.458", "1.31 | 12.58 | – | 2.670"]}, "host_crystal": {"primitive_cell_Å": ["4.9192 0.0000 0.0000", "-2.4596 4.2602 0.0000", "0.0000 0.0000 5.4160"], "supercell_matrix": [[-2, 1, 0], [-2, -3, 0], [2, 1, 2]], "nearest_image_Å": 13, "means_over_directions_in_r²SCAN": {"optical_permittivity": 2.4, "static_permittivity": 4.5, "mean_longitudinal_optical_phonon_meV": 124}, "masses_of_one_band_and_valley_in_HSE06": {"electron": {"density_of_states": 0.49, "harmonic_mean": 0.49}, "hole": {"density_of_states": 4.2, "harmonic_mean": 3.0}}}, "notes_on_the_results": {"notes_with_values_in_HSE06_unless_they_name_another_method": ["This Mg_Si–Mg_Si(-1) lies 0.17 eV above the lowest that was found at that charge, and so is metastable. The level between the two charges' lowest states is at 4.19 eV from the valence band's edge.", "In Mg_Si–Mg_Si(-1), Mg has left its site.", "In Mg_Si–Mg_Si(-2), Mg has left its site.", "In HSE06 the range of the hole's barrier includes an extension from a point at which two orbitals seem to mix, which tends to be too high.", "In HSE06 the carrier changes its orbital on the defect between the minima. The curves keep to one orbital, so barriers beyond that change are less sure.", "In HSE06, DD-r²SCAN, HISS and r²SCAN an atom moves by over 0.6 Å, so one straight vibration describes the change only roughly.", "In DD-r²SCAN an atom ended over 0.25 Å from its start, so the values are for another structure than HSE06's.", "In DD-r²SCAN the curves leave out one or more points at or between the minima, from where the energy or slope breaks from their trend, so barriers beyond that are less sure.", "In r²SCAN the level stops moving along the line before it reaches the valence band. An excited state, which an extended curve may follow, or other motions could still take it there, so this doesn't show that holes are captured slowly.", "In r²SCAN the carrier moves to other atoms on the way to the valence band, and the curves follow it. Its first orbital might still reach the band.", "A level that involves a strongly relaxed state can depend on the cell. "]}, "run_times": ["HSE06 relaxation and search for lower electronic states in our DFT code, 4 runs (144 atoms): 21 to 29 s each on one H100.", "HSE06 in our DFT code: both charges' relaxations, the points of both curves, and the searches for lower electronic states (144 atoms): 175 s on one H100.", "HSE06 relaxation of the perfect supercell, and band edges in the primitive cell, in our DFT code (144 atoms): 15 s on one H200.", "HSE06 electron–phonon couplings with the band edges in our DFT code (144 atoms): 109 s on one H100.", "DD-r²SCAN in our DFT code: both charges' relaxations, the points of both curves, and the searches for lower electronic states (144 atoms): 359 s on one H100.", "DD-r²SCAN relaxation of the perfect supercell, and band edges in the primitive cell, in our DFT code (144 atoms): 14 s on one H200.", "HISS in our DFT code: both charges' relaxations, the points of both curves, and the searches for lower electronic states (144 atoms): 266 s on one H100.", "HISS relaxation of the perfect supercell, and band edges in the primitive cell, in our DFT code (144 atoms): 24 s on one H200.", "r²SCAN in our DFT code: both charges' relaxations, the points of both curves, and the searches for lower electronic states (144 atoms): 781 s on 32 vCPUs (AMD EPYC 9755).", "r²SCAN relaxation of the perfect supercell, and band edges in the primitive cell, in our DFT code (144 atoms): 10 s on 32 vCPUs (AMD EPYC)."]}